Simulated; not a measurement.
{"formula": "V3Co4Ga", "space_group": "P4/mmm", "property": "orbital make-up of the electronic states", "method": {"name": "r²SCAN, with Löwdin's projections of the states", "program": "our DFT code", "known_error": "In our tests on 61 crystals, our DFT code and VASP agreed within 0.05 eV on a centre and 1 point on a share nine times in ten, but another choice of orbitals often changes a share by 10 to 60% of itself, and typically moves a centre by 0.1 eV, or by 0.3 for an early metal's d and 0.7 for a metal's p."}, "notes": ["Our DFT code projects the states on free atoms' orbitals, made orthogonal by Löwdin's method, and our own script averages over energy, so counts and shares are approximate.", "A shell's centre is the mean energy of the middle 80% of its filled states, over all its element's atoms, and its marks are the means around their 10% and 90% points. Its count includes its share of the bonds, so a formally empty shell has one too.", "Energies are from the Fermi level, and states are counted down to −12 eV, or −17 for V 3d, Ga 4s and Ga 4p. A shell may have gaps between its marks, so its centre is a mean and needn't be a level. Weight in a distant band can pull a mark far out, and the centre too.", "Densities of states are of both spins, and are converged to about 5%, except beside narrow peaks and in dips. Those at the Fermi level are averaged over about 0.1 eV, so beside a steep edge they take in its tail.", "The rest of the states lies in shells that aren't named, such as most elements' outer s, or in no orbital, as between the atoms. Most metals' empty p shells aren't projected on, so their neighbours' counts and shares take in part of that weight.", "The remaining notes are on the crystal's structure and ground state.", "r²SCAN puts the magnetic metals Cr, Fe and Co too low in energy beside many of their compounds, so one that has been made can seem unstable, most of all where that element is among its competing phases.", "r²SCAN can give a metal moments that are too large, or that the real one lacks, and can choose the wrong order."], "structure": {"cell": {"a": 4.066, "c": 5.753}, "sites": [["V", "1a", 0, 0, 0], ["V", "1b", 0, 0, 0.5], ["V", "1c", 0.5, 0.5, 0], ["Co", "4i", 0, 0.5, 0.2482], ["Ga", "1d", 0.5, 0.5, 0.5]], "relaxed_in": "r²SCAN", "starting_structure": "a calculated one from the Alexandria database"}, "values": {"filled_shells": {"V 3d": {"electrons_per_atom": 3.9, "centre_eV": -2.11, "lower_mark_eV": -4.3, "upper_mark_eV": -0.3}, "Co 3d": {"electrons_per_atom": 7.8, "centre_eV": -2.43, "lower_mark_eV": -4.1, "upper_mark_eV": -0.9}, "Ga 4s": {"electrons_per_atom": 1.2, "centre_eV": -7.85, "lower_mark_eV": -9.4, "upper_mark_eV": -3.5}, "Ga 4p": {"electrons_per_atom": 2.8, "centre_eV": -3.84, "lower_mark_eV": -6.1, "upper_mark_eV": -1.0}}, "states_at_the_fermi_level_per_eV_per_atom": 0.46, "mean_states_per_eV_per_atom_in_ranges_from_the_fermi_level": {"−1.5 to 0 eV": 1.03, "−0.3 to 0 eV": 0.75, "0 to 0.3 eV": 0.49, "0 to 1.5 eV": 1.03}, "shares_at_the_fermi_level_percent": {"V 3d": 67, "Co 3d": 21, "Ga 4p": 4, "the rest": 8}, "states_at_the_fermi_level_per_eV_per_atom_of_its_element": {"V 3d": 0.83, "Co 3d": 0.19, "Ga 4s": 0.006, "Ga 4p": 0.14}}, "ground_state": {"method": "r²SCAN", "program": "our DFT code", "energy_above_hull_meV_per_atom": 26, "magnetic_order": "ferromagnetic"}, "notes_on_the_results": {"notes": ["Within 1.5 eV of the Fermi level the density of states, per eV and atom and averaged over about 0.1 eV, is highest (2.50) at +1.45 eV. Within 1.5 eV of the Fermi level it is lowest (0.44) at +0.05 eV."]}, "run_times": {"this_property": ["Our DFT code, r²SCAN single point with density of states (8 atoms, 486 k-points, 3,072-point k-mesh for the density of states, spin-polarised): 55 s on 16 vCPUs (Intel Xeon)."]}}